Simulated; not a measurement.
{"subject": "β-Ga₂O₃ with F on 2.78% of the O sites (1.6×10²¹ cm⁻³)", "series": ["Dopants on 2.78% of the O sites of β-Ga₂O₃ (1.6×10²¹ cm⁻³)", "F on O in β-Ga₂O₃"], "host": {"name": "β-Ga₂O₃", "space_group": "C2/m", "conventional_vectors_ang": {"a": [12.256, 0.0, 0.005], "b": [0.0, 3.04, 0.0], "c": [-1.389, 0.0, 5.641]}, "about": "Its lattice was relaxed beforehand in our DFT code, with r²SCAN.", "conduction_edge_at": "Γ", "valence_edge_at": "a point 0.70 Å⁻¹ from Γ"}, "cell": {"about": "One neutral dopant in a periodic cell with the undoped lattice, so the dopants form an ordered array, all of them substitutional, with no pairs, clusters or compensating defects. It doesn't show whether so much can be dissolved, or how much of it would be active in a real sample. In particular, one neutral dopant can't form a negative DX centre by taking another's electron.", "formula": "Ga24O35F", "nearest_dopants_apart_ang": 8.7, "vectors_ang": [[4.74, 4.56, 5.643], [-4.74, 4.56, -5.643], [-7.517, 4.56, 5.638]]}, "structure": {"method": "r²SCAN in VASP 6.6.1 (our patched build), on a k-mesh of 3×3×3, through Γ, with our own optimiser. PBEsol first relaxed 13 starts with no symmetry in a cell of 60 atoms: the dopant on each of the 3 distinct sites, and on the best one or two, with its neighbours moved out or in, with a bond broken in either of two ways, and shaken. r²SCAN then relaxed the lowest few there, each with the symmetry that it nearly had, and the best once more with no symmetry and a bond stretched. A form with less symmetry is taken only if it's lower by about 0.03 eV. In r²SCAN, a dopant whose valence differs from the replaced atom's began with a moment, and unless one is given lost it, or was lower without it. A hybrid's own relaxation, which wasn't run, might trap a carrier that this leaves free.", "site": "O 4i, beside 3 Ga (1 of them tetrahedral)", "point_group": "m", "keeps_the_site's_symmetry": true, "dopant's_move_ang": 0.11, "bonds_ang": ["Ga 1.935", "Ga 2.159", "Ga 2.159"], "the_replaced_atom's_bonds_ang": ["Ga 1.836", "Ga 1.945", "Ga 1.945"], "atoms_near_the_dopant_ang": ["F 0.000 0.000 0.000", "Ga -0.546 0.000 -1.856", "Ga -0.413 1.608 1.380", "Ga -0.412 -1.608 1.380", "O -0.562 0.000 2.595", "O -2.259 -1.514 0.905", "O -2.259 1.515 0.905", "O 1.489 1.501 1.945", "O 1.489 -1.501 1.945", "O -1.496 1.539 -1.924", "O -1.496 -1.539 -1.924", "O 2.352 -1.513 -1.119", "O 2.352 1.513 -1.119", "O 0.002 3.025 0.136", "O 0.002 -3.025 0.136", "O 0.865 0.000 -3.013", "Ga 2.852 1.526 0.652", "Ga 2.851 -1.525 0.652", "Ga -3.292 0.000 0.664", "Ga -0.458 3.046 -1.645", "Ga -0.458 -3.046 -1.645", "Ga 2.739 0.000 -2.281", "Ga 1.371 0.000 3.352", "O -3.758 0.000 -1.110", "O 3.844 0.000 0.947", "O -0.555 3.064 2.699", "O -0.555 -3.063 2.699"], "other_forms": [{"energy_over_it_eV": 0.22, "site": "O 4i, beside 4 Ga", "point_group": "m", "keeps_the_site's_symmetry": true, "dopant's_move_ang": 0.16, "bonds_ang": ["Ga 1.945", "Ga 2.191", "Ga 2.286", "Ga 2.286"]}, {"energy_over_it_eV": 0.39, "site": "O 4i, beside 3 Ga (2 of them tetrahedral)", "point_group": "m", "keeps_the_site's_symmetry": true, "dopant's_move_ang": 0.11, "bonds_ang": ["Ga 1.958", "Ga 1.958", "Ga 2.187"]}], "notes": ["Another site or form lies close, and the other methods might prefer it."]}, "lattice_strain": {"method": "r²SCAN in VASP 6.6.1 (our patched build): the doped cell's stress, less the undoped cell's and corrected for the plane waves' cutoff and the forces left on its atoms, over the host's stiffness. This is the strain that would free the cell, to first order, averaged over the dopant's orientations. It includes the free carriers' own effect. The bands below are at the undoped lattice, and the gap's further change is the undoped host's under this strain, in r²SCAN.", "known_error": "Against measured lattices, for 17 dopants in Si, Ge, diamond, GaAs, GaSb and two oxides, the median error in the strain over the dopants' density was 0.25 Å³, or 9%, with every sign right, which passed our check. In those oxides, Nb's in SrTiO₃ was 1% too large, and Sn's in In₂O₃ 37% too small. It has no layered host.", "mean_linear_strain_percent": 0.399, "by_axis_percent": {"along a": 0.326, "along b": 0.416, "normal to a and b": 0.455}, "linear_strain_over_the_dopants'_density_ang3": 2.52, "gap's_further_change_eV": -0.096}, "bands": {"method": "Each method is a self-consistent run in VASP 6.6.1 (our patched build) on the structure above, with a Gaussian smearing of 0.08 eV and no spin–orbit coupling. Our own script unfolds its orbitals by projecting them on the host's Bloch states. A doped cell's band edge is where most of the weight of the host's edge state has gone, so the dopant's own states may lie in the gap beyond it. Where the dopant splits degenerate states, an edge or valley is the mean of those that fold onto one k-point of the cell. Changes are from the same cell with no dopant, and an edge's own shift is against the mean potential at the cores of the host's atoms beyond the dopant's neighbours. A share on an atom is that of the weight within all the atoms' spheres. Carriers count as free where over half of their orbital (or 35%, if that gives a whole number of them) lies on the host's few states nearest the edge, or nearly all on its nearest dozen, and the edge itself holds some. Two filled orbitals that share one such state evenly count as one. The plane waves reach 430 eV, with the PAW files F, Ga_d_GW and O_GW. The undoped host's Fermi surface for that many carriers comes from fine k-meshes of its primitive cell, in the same method, at 0 K, and gives the rigid bands' values. The unfolded band's shift and slope at one pair of k-points then give the values with the dopant, and those with the same carriers in a uniform background in its place. Those points lie away from the array's Bragg planes, on HSE06's surface for the nearest of 0.5, 1, 2 or 3 carriers in the cell. An ordered array also slows an orbital just by mixing in the host's states that it folds nearby, as a random alloy wouldn't. So the slope is divided by that which the same mixture of up to 14 of the nearest would have in the rigid bands. The Fermi level and the edges keep the array's repulsion between those states, except among nearly level ones, whose mean is taken. The optical mass is ne²/ε₀ωp², with ωp unscreened, so a measured plasma edge lies lower by about √ε∞. It has no enhancement by phonons. None of these functionals has the carriers' dynamical screening, which narrows a real doped crystal's gap, and only the hybrid has part of their exchange. The absorption edge is the lowest vertical transition that the carriers don't block, whether or not it's allowed, with no excitons or band tails. The band that holds no carriers is taken to shift as its edge does. The array folds host states near the conduction edge onto each other, and the dopant's self-consistent potential mixes them. The scattering potential is the root-mean-square matrix element between those that first become nearly level, about 1.21 eV from the edge and 0.67 Å⁻¹ apart, times the cell's volume. Where a second band is nearly level at the same wavevector, the mean includes the element with it too, which may be zero by symmetry. In the Born approximation the rate of scattering between them goes as its square. It isn't a mobility, and says nothing of scattering between other states. It's left out where the dopant mixes them strongly with further levels.", "known_error": "The masses missed our check against measured plasma energies: for 10 pairs of host and dopant, HSE06's median error was 32%, and the meta-GGAs' 19 to 34%. In HSE06, Mo in In₂O₃ got no mass, and counts as a miss. P in Ge was within 1%, Sn in In₂O₃ about 10% too light, C in GaAs 45% too heavy, and Nb in SrTiO₃ 65% too light. Two labs' masses for Al in ZnO themselves differ by a factor of 1.8. The rise of the absorption edge, or of the Fermi level over the valence edge, missed our check: for 10 donors in oxides and GaN, HSE06's was always above the measured one, by a median of 0.24 eV, or 82%, and the meta-GGAs' by 0.23 to 0.29 eV. It had the right order in 39 of the 41 pairs of one lab's samples that differ by over 0.05 eV. The gap's narrowing by carriers missed our check: for Si in β-Ga₂O₃ and Zn in GaAs, HSE06 gave only about 12% of that inferred from measurements, and the meta-GGAs about 5%. In our tests on F in ZnO and Al in Si, a cutoff of 620 eV with finer grids moved the meta-GGAs' change of gap, Fermi level and mass by at most 1%. For Al in 54 atoms of Si, a finer k-mesh moved HSE06's by 3%, 1% and under 1%. The array's shape matters. For 147 dopants in two shapes of cell, scaled to one concentration, r²SCAN's change of gap differed by a median of 0.012 eV (28% of it), and for one in ten by over 0.04 eV, or more than its own size. Between two shapes of cell, for 120 donors and acceptors in r²SCAN, the dopant's effect on the Fermi level differed by a median of 0.006 eV (2% of its depth), and for one in ten by over 0.04 eV (9%). Its effect on the mass differed by under 4% of the mass for nine in ten.", "HSE06, a screened hybrid": {"k_mesh": "2×2×2, shifted off Γ", "spin": "It was run without spin.", "outcome": "Each dopant gives 1 free electron to the host's conduction band, or 1.6×10²¹ cm⁻³.", "undoped_gap_eV": 4.149, "gap_change_eV": -0.24, "conduction_edge": {"shift_eV": -0.288, "weight_kept_percent": 99, "on_the_dopant_percent": 0.8}, "valence_edge": {"shift_eV": -0.048, "weight_kept_percent": 93, "on_the_dopant_percent": 0.1}, "free_electrons": {"with_the_dopant": {"fermi_level_above_the_conduction_edge_eV": 1.414, "fermi_level_above_the_valence_edge_eV": 5.323, "absorption_edge's_rise_eV": 1.188, "optical_mass_in_electron_masses": 0.452, "unscreened_plasma_energy_eV": 2.2}, "undoped_in_a_uniform_background": {"gap_change_eV": -0.168, "fermi_level_above_the_conduction_edge_eV": 1.434, "absorption_edge's_rise_eV": 1.28, "optical_mass_in_electron_masses": 0.449, "unscreened_plasma_energy_eV": 2.21}, "undoped_with_rigid_bands": {"fermi_level_above_the_conduction_edge_eV": 1.371, "absorption_edge's_rise_eV": 1.385, "optical_mass_in_electron_masses": 0.465, "optical_mass_by_axis": {"along a": 0.481, "along b": 0.46, "normal to a and b": 0.456}, "unscreened_plasma_energy_eV": 2.17, "states_at_the_fermi_level_per_eV_cm3": 2.2e+21}}, "band_at_the_fermi_surface": {"slope_over_the_undoped_band's": 1.03, "with_only_the_seven_nearest_put_down_to_the_array": 1.03, "with_the_array's_own_slowing": 1.02, "weight_kept_percent": 97, "on_the_dopant_percent": 1.2, "mostly_in_its_shell": "s", "on_the_replaced_atom_when_undoped_percent": 1.5}, "scattering_potential_for_electrons_eV_ang3": 55.0}, "r²SCAN, a meta-GGA": {"k_mesh": "4×4×4, shifted off Γ", "spin": "It was run without spin.", "outcome": "Each dopant gives 1 free electron to the host's conduction band, or 1.6×10²¹ cm⁻³.", "undoped_gap_eV": 2.964, "gap_change_eV": -0.091, "conduction_edge": {"shift_eV": -0.138, "weight_kept_percent": 99, "on_the_dopant_percent": 0.8}, "valence_edge": {"shift_eV": -0.048, "weight_kept_percent": 93, "on_the_dopant_percent": 0.1}, "free_electrons": {"with_the_dopant": {"fermi_level_above_the_conduction_edge_eV": 1.345, "fermi_level_above_the_valence_edge_eV": 4.219, "absorption_edge's_rise_eV": 1.26, "optical_mass_in_electron_masses": 0.486, "unscreened_plasma_energy_eV": 2.12}, "undoped_in_a_uniform_background": {"gap_change_eV": -0.02, "fermi_level_above_the_conduction_edge_eV": 1.364, "absorption_edge's_rise_eV": 1.349, "optical_mass_in_electron_masses": 0.483, "unscreened_plasma_energy_eV": 2.13}, "undoped_with_rigid_bands": {"fermi_level_above_the_conduction_edge_eV": 1.358, "absorption_edge's_rise_eV": 1.363, "optical_mass_in_electron_masses": 0.484, "optical_mass_by_axis": {"along a": 0.501, "along b": 0.479, "normal to a and b": 0.474}, "unscreened_plasma_energy_eV": 2.13, "states_at_the_fermi_level_per_eV_cm3": 2.3e+21}, "rigid_bands'_change_with_spin_orbit_coupling": {"fermi_level's_depth_eV": 0.0, "optical_mass_percent": 0}}, "band_at_the_fermi_surface": {"slope_over_the_undoped_band's": 1.0, "with_only_the_seven_nearest_put_down_to_the_array": 0.99, "with_the_array's_own_slowing": 0.98, "weight_kept_percent": 97, "on_the_dopant_percent": 1.2, "mostly_in_its_shell": "s", "on_the_replaced_atom_when_undoped_percent": 1.5}, "scattering_potential_for_electrons_eV_ang3": 45.0}, "TASK, a meta-GGA made for band gaps": {"k_mesh": "4×4×4, shifted off Γ", "spin": "It was run without spin.", "outcome": "Each dopant gives 1 free electron to the host's conduction band, or 1.6×10²¹ cm⁻³.", "undoped_gap_eV": 4.058, "gap_change_eV": -0.117, "conduction_edge": {"shift_eV": -0.166, "weight_kept_percent": 99, "on_the_dopant_percent": 0.8}, "valence_edge": {"shift_eV": -0.048, "weight_kept_percent": 93, "on_the_dopant_percent": 0.1}, "free_electrons": {"with_the_dopant": {"fermi_level_above_the_conduction_edge_eV": 1.269, "fermi_level_above_the_valence_edge_eV": 5.21, "absorption_edge's_rise_eV": 1.159, "optical_mass_in_electron_masses": 0.493, "unscreened_plasma_energy_eV": 2.11}, "undoped_in_a_uniform_background": {"gap_change_eV": -0.056, "fermi_level_above_the_conduction_edge_eV": 1.288, "absorption_edge's_rise_eV": 1.239, "optical_mass_in_electron_masses": 0.489, "unscreened_plasma_energy_eV": 2.11}, "undoped_with_rigid_bands": {"fermi_level_above_the_conduction_edge_eV": 1.279, "absorption_edge's_rise_eV": 1.285, "optical_mass_in_electron_masses": 0.492, "optical_mass_by_axis": {"along a": 0.517, "along b": 0.482, "normal to a and b": 0.479}, "unscreened_plasma_energy_eV": 2.11, "states_at_the_fermi_level_per_eV_cm3": 2.4e+21}}, "band_at_the_fermi_surface": {"slope_over_the_undoped_band's": 1.0, "with_only_the_seven_nearest_put_down_to_the_array": 1.0, "with_the_array's_own_slowing": 0.99, "weight_kept_percent": 98, "on_the_dopant_percent": 1.1, "mostly_in_its_shell": "s", "on_the_replaced_atom_when_undoped_percent": 1.4}, "scattering_potential_for_electrons_eV_ang3": 46.0}, "LAK, a meta-GGA made for gaps and bonding": {"k_mesh": "4×4×4, shifted off Γ", "spin": "It was run without spin.", "outcome": "Each dopant gives 1 free electron to the host's conduction band, or 1.6×10²¹ cm⁻³.", "undoped_gap_eV": 3.243, "gap_change_eV": -0.092, "conduction_edge": {"shift_eV": -0.138, "weight_kept_percent": 99, "on_the_dopant_percent": 0.8}, "valence_edge": {"shift_eV": -0.047, "weight_kept_percent": 93, "on_the_dopant_percent": 0.1}, "free_electrons": {"with_the_dopant": {"fermi_level_above_the_conduction_edge_eV": 1.324, "fermi_level_above_the_valence_edge_eV": 4.476, "absorption_edge's_rise_eV": 1.237, "optical_mass_in_electron_masses": 0.485, "unscreened_plasma_energy_eV": 2.12}, "undoped_in_a_uniform_background": {"gap_change_eV": -0.009, "fermi_level_above_the_conduction_edge_eV": 1.343, "absorption_edge's_rise_eV": 1.338, "optical_mass_in_electron_masses": 0.482, "unscreened_plasma_energy_eV": 2.13}, "undoped_with_rigid_bands": {"fermi_level_above_the_conduction_edge_eV": 1.339, "absorption_edge's_rise_eV": 1.343, "optical_mass_in_electron_masses": 0.483, "optical_mass_by_axis": {"along a": 0.498, "along b": 0.477, "normal to a and b": 0.475}, "unscreened_plasma_energy_eV": 2.13, "states_at_the_fermi_level_per_eV_cm3": 2.3e+21}}, "band_at_the_fermi_surface": {"slope_over_the_undoped_band's": 1.0, "with_only_the_seven_nearest_put_down_to_the_array": 0.99, "with_the_array's_own_slowing": 0.98, "weight_kept_percent": 97, "on_the_dopant_percent": 1.2, "mostly_in_its_shell": "s", "on_the_replaced_atom_when_undoped_percent": 1.4}, "scattering_potential_for_electrons_eV_ang3": 49.0}, "agreement": "The methods agree on the number of free carriers. At the undoped lattice the gap narrows in HSE06, r²SCAN, TASK and LAK. Against the rigid bands', the optical mass changes by no more than 8% in HSE06, r²SCAN, TASK and LAK."}, "run_times": ["PBEsol relaxation of a doped cell in VASP, 13 runs (60 atoms): 181 to 527 s each on 8 vCPUs (AMD EPYC, Intel Xeon).", "r²SCAN relaxation of a doped cell in VASP, 5 runs (60 atoms): 643 to 3,092 s each on 32 vCPUs (AMD EPYC, Intel Xeon).", "r²SCAN bands of the doped cell in VASP (60 atoms): 986 s on 32 vCPUs (AMD EPYC).", "r²SCAN stress of the doped cell in VASP (60 atoms): 1,303 s on 32 vCPUs (Intel Xeon).", "r²SCAN stress of the undoped cell in VASP (60 atoms): 1,383 s on 32 vCPUs (AMD EPYC).", "r²SCAN bands of the undoped cell in VASP (60 atoms): 1,016 s on 32 vCPUs (AMD EPYC).", "r²SCAN bands of the undoped cell with carriers in a uniform background in VASP (60 atoms): 977 s on 32 vCPUs (AMD EPYC).", "TASK bands of the doped cell in VASP (60 atoms): 933 s on 32 vCPUs (AMD EPYC).", "TASK bands of the undoped cell in VASP (60 atoms): 1,125 s on 32 vCPUs (AMD EPYC).", "TASK bands of the undoped cell with carriers in a uniform background in VASP (60 atoms): 1,219 s on 32 vCPUs (AMD EPYC).", "LAK bands of the doped cell in VASP (60 atoms): 808 s on 32 vCPUs (Intel Xeon).", "LAK bands of the undoped cell in VASP (60 atoms): 1,066 s on 32 vCPUs (AMD EPYC).", "LAK bands of the undoped cell with carriers in a uniform background in VASP (60 atoms): 784 s on 32 vCPUs (AMD EPYC).", "HSE06 bands of the doped cell in VASP (60 atoms): 4,279 s on 32 vCPUs (AMD EPYC).", "HSE06 bands of the undoped cell in VASP (60 atoms): 4,177 s on 32 vCPUs (AMD EPYC).", "HSE06 bands of the undoped cell with carriers in a uniform background in VASP (60 atoms): 4,027 s on 32 vCPUs (AMD EPYC)."]}